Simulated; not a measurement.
{"formula": "MnAu6", "space_group": "P4/mmm", "property": "altermagnetism and spin splitting", "method": {"name": "r²SCAN", "program": "dft", "known_error": "Its classing of a given order agreed with a second analysis for all 137 antiferromagnets in our tests, so it is as sure as the calculated order and structure."}, "notes": ["In the calculated order, spins are opposed in half of the Mn–Mn pairs at 3.99 Å and in all at 5.65 Å. The real crystal's pattern can be another.", "The values leave out spin–orbit coupling.", "The remaining notes are on the crystal's structure and ground state.", "r²SCAN can give a metal moments that are too large, or that the real one lacks, and can choose the wrong order."], "caution": "The crystal's structure or ground state is in some doubt; see the notes after the results.", "structure": {"cell": {"a": 3.993, "c": 8.153}, "sites": [["Mn", "1a", 0, 0, 0], ["Au", "1b", 0, 0, 0.5], ["Au", "1c", 0.5, 0.5, 0], ["Au", "4i", 0, 0.5, 0.2553]], "relaxed_in": "r²SCAN", "starting_structure": "a calculated one from the Alexandria database"}, "values": {"is_altermagnet": false, "largest_spin_moment_within_a_sphere_μB": 4.31}, "ground_state": {"method": "r²SCAN", "program": "dft", "energy_above_hull_meV_per_atom": 70, "magnetic_order": "antiferromagnetic"}, "notes_on_the_results": {"notes": ["It isn't an altermagnet, since a translation takes one spin's atoms to the other's, which makes the two spins' bands the same at every k-point. None of the orders that were searched is one.", "The remaining notes are on the crystal's structure and ground state.", "In its magnetic order, a distortion strains the crystal by up to 0.3%, which is averaged out in the structure that is given."]}}